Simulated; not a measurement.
{"formula": "Ba6PdPtAu", "space_group": "P-31c", "property": "Mössbauer parameters", "of": {"nucleus": "197Au"}, "method": {"name": "r²SCAN", "program": "dft", "known_error": "Those of linear gold(I) were 11 to 38% too small, and those of square-planar gold(III) up to 1.9 mm/s off, most of all where the measured one is near zero."}, "notes": ["Spin–orbit coupling is left out, which can move the gradients at and beside Pt and Au. In our tests it moved some heavy elements' by next to nothing, and Bi's in Bi₂Se₃ by over half.", "The line was fitted to shifts from −1.47 to +2.45 mm/s, so one outside that range may be further off."], "values": {"sites": {"Au": {"isomer_shift_mm_per_s": null, "quadrupole_splitting_mm_per_s": -0.14, "Vzz_1e21_V_per_m2": -1.29, "asymmetry": 0, "Vzz_axis": "along c"}}}, "structure": {"cell": {"a": 7.927, "c": 15.078}, "sites": [["Ba", "12i", 0.0037, 0.3416, 0.6322], ["Pd", "2c", "1/3", "2/3", 0.25], ["Pt", "2d", "2/3", "1/3", 0.25], ["Au", "2b", 0, 0, 0]], "relaxed_in": "r²SCAN", "starting_structure": "a calculated one from the Alexandria database"}, "ground_state": {"method": "r²SCAN", "program": "dft", "energy_above_hull_meV_per_atom": 5, "magnetic_order": "none"}, "notes_on_the_results": {"notes": ["The parameters are for atoms at rest. Velocities are for the γ ray of 77.3 keV. The splitting has the sign of eQVzz, for the ground level's tabulated quadrupole moment Q of +547 mb (Stone, IAEA, INDC(NDS)-0833, 2021).", "At Au the isomer shift comes out as +8.29 mm/s.", "At Au, a coarser mesh of k-points changes the quadrupole splitting by 0.01 mm/s.", "By Löwdin's projections in the DFT code, Au's d orbitals hold 9.72 electrons, and dxy + dx²−y² − (dxz + dyz)/2 − dz² is +0.01, with z along the axis of Vzz. These counts move charge from anions to cations, so they compare only between sites with like neighbours, and to about 0.03 electron. A positive imbalance makes Vzz more positive, but uneven p orbitals, which aren't counted, often outweigh it.", "The isomer shift is against a source in Pt, from the density at the nucleus by a straight line that is fitted to the measured shifts of 12 sites. It misses those by nearly a fifth of their range, so the shift isn't given as a value."]}, "run_times": {"this_property": ["r²SCAN single point with electric field gradients (18 atoms, 320 k-points): 5.4 min on 4 vCPUs (Intel Xeon).", "r²SCAN single point with electric field gradients on a coarser k-mesh as a check (18 atoms, 150 k-points): 2.1 min on 4 vCPUs (Intel Xeon).", "r²SCAN single point (18 atoms, 150 k-points): 33 s on 16 vCPUs (AMD EPYC).", "Together these used 39 vCPU-minutes."]}}